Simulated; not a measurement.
{"material": "amorphous Sm₀.₉Ti₀.₁O₁.₃₃N₀.₁₅ on 4H-SiC", "family": "amorphous insulators on GaN and silicon carbide", "design": {"channel": "4H-SiC", "host": "Sm", "guest": "Ti", "share": 0.1, "nitrogen": 0.1}, "what": "one cell of amorphous Sm₀.₉Ti₀.₁O₁.₃₃N₀.₁₅", "formula": "Sm36Ti4N6O53", "method": "Quenched from the melt with the learned potential PET-MAD, which also gave the vibrations, and relaxed with its cell in r²SCAN (our DFT code). The gap with vibrations is from one snapshot, so its difference from the gap at rest is noisy. A gap is at Γ. It passes over one filled level for every 20 anions, and up to as many empty ones that are spread over fewer than ten atoms. The optical permittivity is from r²SCAN in VASP.", "check_against_measurements": {"summary": "Barriers for holes were compared with 18 photoemission values from three groups, mostly of simple oxides on GaN. A change of insulator within one group's values was 0.63 eV off, against 1.03 eV for predicting no change, but among the metal oxides alone it was hardly better than predicting no change. Barriers for electrons failed the same check (1.6 eV off, no better than no change), and oxynitrides, the interface's own dipole and the other properties are unchecked.", "properties": {"barrier for holes": {"bar": "missed, with an error in a change of 0.63 eV, where 0.5 was allowed and predicting no change gives 1.03", "least_change_taken_as_resolved": "0.65 eV"}}, "failed": {"barrier for electrons": "an error in a change of 1.63 eV, against a bar of 0.50 and 1.60 for predicting no change"}}, "known_limit": "Against 12 measured cases on GaN and SiC, ten of this method's conduction edges were within about 0.8 eV, as often high as low. MgO's was about 3 eV too low, and that of an oxide of Al and Ti 1.5 eV too high. So a change in the barrier for electrons between insulators was no better than predicting none. Where our DFT code holds a lanthanide's 4f shell in the core, it uses pslibrary's PAW files with an added f projector. That projector was set by agreement with VASP, so a repeat in VASP isn't wholly independent.", "caveats": ["The learned potential treated Sm as Y. DFT has Sm with its 4f shell in the core, so the edges leave out any 4f levels.", "By our own rule, a cell is partly crystallised if its cations' strongest Bragg peak is over half a perfect crystal's. Glassy ones have 0.15 to 0.4 of it, and some lie between.", "The hybrid's gaps of these glasses can miss those of real films by about 2 eV either way. Silica's is 9.9 eV against a measured 8.9 (Afanas'ev and Stesmans, 2000), and MgO's barriers on GaN are 2.3 eV for holes and 0.1 for electrons, against a measured 1.2 and 2.8 (Supardan and colleagues, 2019)."], "quench_ps": 13.8, "partly_crystallised": false, "density_g_cm3": 6.65, "optical_permittivity_zz": 4.253, "gap_ev": {"r2scan": 2.739, "hse06": 3.504, "dielectric_dependent_pbe0": 4.116, "dielectric_dependent_pbe0_with_vibrations": 3.912}, "cations": {"Sm": {"anions_around": 5.889, "median_bond_angstrom": 2.355}, "Ti": {"anions_around": 4.75, "median_bond_angstrom": 1.917}}, "largest_force_left_ev_angstrom": 0.051, "structure_from_learned_potential": {"lattice_angstrom": [[11.481, 0.0, 0.0], [0.0, 11.481, 0.0], [0.0, 0.0, 11.481]], "sites_fractional": [["O", 0.7143, 0.7939, 0.3104], ["Sm", 0.9818, 0.3159, 0.9998], ["Sm", 0.5906, 0.5967, 0.7004], ["Sm", 0.7831, 0.6181, 0.9649], ["O", 0.1444, 0.6648, 0.1014], ["O", 0.4716, 0.7079, 0.8035], ["O", 0.7096, 0.7958, 0.0509], ["Sm", 0.2905, 0.6332, 0.2139], ["Sm", 0.2068, 0.933, 0.4218], ["Sm", 0.299, 0.6997, 0.7101], ["O", 0.961, 0.9871, 0.1364], ["O", 0.1681, 0.5585, 0.5969], ["Sm", 0.1554, 0.9982, 0.8385], ["Sm", 0.4315, 0.1135, 0.8954], ["O", 0.8298, 0.4328, 0.9861], ["O", 0.5841, 0.4941, 0.8624], ["O", 0.6207, 0.4163, 0.5896], ["O", 0.656, 0.5648, 0.1065], ["Sm", 0.4981, 0.2772, 0.6192], ["N", 0.3203, 0.8413, 0.5708], ["Sm", 0.5839, 0.716, 0.1924], ["Sm", 0.7823, 0.6872, 0.4459], ["O", 0.359, 0.2952, 0.9438], ["O", 0.4887, 0.8624, 0.3145], ["N", 0.5336, 0.0109, 0.027], ["Sm", 0.3491, 0.1937, 0.3492], ["O", 0.607, 0.6703, 0.5196], ["Sm", 0.9798, 0.5019, 0.671], ["O", 0.9274, 0.6956, 0.0714], ["Sm", 0.6884, 0.3356, 0.8872], ["N", 0.316, 0.3448, 0.6568], ["O", 0.7264, 0.5065, 0.3683], ["Sm", 0.1669, 0.2055, 0.6043], ["O", 0.2876, 0.1037, 0.7473], ["O", 0.7581, 0.947, 0.8278], ["O", 0.8471, 0.2019, 0.8754], ["O", 0.4951, 0.1001, 0.2779], ["Sm", 0.9388, 0.0119, 0.5457], ["O", 0.9175, 0.6671, 0.5797], ["O", 0.5748, 0.213, 0.7833], ["N", 0.7639, 0.9156, 0.5559], ["Ti", 0.2895, 0.4415, 0.5381], ["Sm", 0.2295, 0.3907, 0.8237], ["O", 0.2587, 0.2565, 0.1932], ["Ti", 0.2915, 0.3546, 0.0743], ["O", 0.9545, 0.4238, 0.4849], ["Sm", 0.0847, 0.6792, 0.4577], ["O", 0.1548, 0.3948, 0.0073], ["O", 0.0549, 0.1222, 0.9503], ["Sm", 0.8457, 0.8393, 0.1828], ["O", 0.2762, 0.0227, 0.0006], ["N", 0.0583, 0.3279, 0.748], ["Sm", 0.8618, 0.7944, 0.7297], ["O", 0.8244, 0.1737, 0.6058], ["O", 0.0285, 0.0913, 0.6952], ["O", 0.4026, 0.5689, 0.5614], ["O", 0.771, 0.2665, 0.3229], ["O", 0.2441, 0.7538, 0.3561], ["O", 0.427, 0.35, 0.4429], ["Sm", 0.7874, 0.3454, 0.5005], ["O", 0.0506, 0.8648, 0.4974], ["O", 0.9485, 0.7096, 0.3094], ["O", 0.6548, 0.2914, 0.0698], ["O", 0.7156, 0.7043, 0.8009], ["O", 0.1317, 0.549, 0.3049], ["Sm", 0.634, 0.9645, 0.3935], ["Sm", 0.8989, 0.1297, 0.2788], ["Sm", 0.4411, 0.5875, 0.9548], ["Sm", 0.8931, 0.0207, 0.9492], ["O", 0.5164, 0.9777, 0.7731], ["Sm", 0.7543, 0.4175, 0.1842], ["Sm", 0.6229, 0.1275, 0.1499], ["O", 0.3664, 0.4871, 0.1084], ["Sm", 0.0544, 0.3703, 0.3271], ["O", 0.4241, 0.7447, 0.0834], ["Sm", 0.4263, 0.7408, 0.4491], ["O", 0.1968, 0.3325, 0.4518], ["Sm", 0.3966, 0.0004, 0.6289], ["Ti", 0.0136, 0.6166, 0.1918], ["O", 0.2717, 0.5694, 0.8594], ["Sm", 0.1365, 0.098, 0.124], ["N", 0.0027, 0.2428, 0.1743], ["O", 0.2521, 0.0194, 0.2574], ["O", 0.0239, 0.1257, 0.4234], ["O", 0.9421, 0.4783, 0.1928], ["O", 0.2055, 0.8139, 0.8229], ["O", 0.7458, 0.0153, 0.2451], ["Sm", 0.6818, 0.0507, 0.6843], ["O", 0.9534, 0.6291, 0.8216], ["O", 0.5481, 0.0962, 0.5437], ["O", 0.832, 0.378, 0.7083], ["Sm", 0.3955, 0.9431, 0.1476], ["Sm", 0.5975, 0.8612, 0.9004], ["Sm", 0.5469, 0.4976, 0.4272], ["O", 0.2847, 0.0952, 0.4991], ["Ti", 0.9199, 0.2394, 0.7342], ["O", 0.9864, 0.8803, 0.8682], ["O", 0.46, 0.6124, 0.3055], ["Sm", 0.0836, 0.7147, 0.9279]]}, "structure_after_r2scan": {"lattice_angstrom": [[11.934, 0.278, -0.049], [0.278, 11.734, -0.344], [-0.049, -0.344, 11.673]], "sites_fractional": [["O", 0.7149, 0.7925, 0.3099], ["Sm", 0.9866, 0.3161, 0.9914], ["Sm", 0.59, 0.5927, 0.6996], ["Sm", 0.7878, 0.6135, 0.9633], ["O", 0.1384, 0.6811, 0.1071], ["O", 0.4666, 0.7049, 0.8076], ["O", 0.7043, 0.7856, 0.0531], ["Sm", 0.2892, 0.6436, 0.213], ["Sm", 0.1985, 0.9396, 0.4246], ["Sm", 0.2975, 0.7034, 0.7092], ["O", 0.9539, 0.9888, 0.1299], ["O", 0.1718, 0.556, 0.5935], ["Sm", 0.1584, 0.0011, 0.8303], ["Sm", 0.4307, 0.1158, 0.9019], ["O", 0.8306, 0.4248, 0.9809], ["O", 0.5785, 0.4925, 0.8608], ["O", 0.6204, 0.413, 0.5856], ["O", 0.668, 0.5569, 0.1081], ["Sm", 0.502, 0.279, 0.6196], ["N", 0.3205, 0.8489, 0.5833], ["Sm", 0.585, 0.7092, 0.1946], ["Sm", 0.7779, 0.6859, 0.4472], ["O", 0.3495, 0.2968, 0.953], ["O", 0.4881, 0.8642, 0.325], ["N", 0.535, 0.0135, 0.0314], ["Sm", 0.3382, 0.1955, 0.3501], ["O", 0.6042, 0.6643, 0.5184], ["Sm", 0.9862, 0.4983, 0.664], ["O", 0.9284, 0.6929, 0.0677], ["Sm", 0.6833, 0.3332, 0.8941], ["N", 0.3181, 0.3507, 0.6581], ["O", 0.7298, 0.5018, 0.3706], ["Sm", 0.1685, 0.2117, 0.6083], ["O", 0.285, 0.1118, 0.7485], ["O", 0.7557, 0.9422, 0.8344], ["O", 0.8477, 0.2015, 0.8546], ["O", 0.4894, 0.1003, 0.2767], ["Sm", 0.9373, 0.0025, 0.5454], ["O", 0.921, 0.6604, 0.5728], ["O", 0.5714, 0.213, 0.7859], ["N", 0.7661, 0.906, 0.5608], ["Ti", 0.2942, 0.4394, 0.539], ["Sm", 0.2277, 0.3952, 0.8291], ["O", 0.2397, 0.2686, 0.1981], ["Ti", 0.2818, 0.3589, 0.0816], ["O", 0.9604, 0.404, 0.4727], ["Sm", 0.0863, 0.6793, 0.4597], ["O", 0.1512, 0.4035, 0.0162], ["O", 0.0526, 0.1211, 0.9498], ["Sm", 0.8412, 0.8398, 0.1813], ["O", 0.278, 0.0319, 0.0003], ["N", 0.0572, 0.3274, 0.7568], ["Sm", 0.8606, 0.7895, 0.7297], ["O", 0.8268, 0.1727, 0.5989], ["O", 0.03, 0.1015, 0.6861], ["O", 0.4011, 0.5667, 0.5574], ["O", 0.7534, 0.2586, 0.3162], ["O", 0.2445, 0.7551, 0.368], ["O", 0.4224, 0.3508, 0.445], ["Sm", 0.7883, 0.3447, 0.4957], ["O", 0.0638, 0.8589, 0.5245], ["O", 0.9518, 0.7164, 0.306], ["O", 0.6612, 0.2872, 0.0713], ["O", 0.7162, 0.6982, 0.798], ["O", 0.1345, 0.5565, 0.2936], ["Sm", 0.6333, 0.9655, 0.3971], ["Sm", 0.8982, 0.1274, 0.2792], ["Sm", 0.433, 0.5882, 0.9541], ["Sm", 0.8932, 0.0256, 0.9466], ["O", 0.5218, 0.9805, 0.7746], ["Sm", 0.77, 0.4114, 0.1849], ["Sm", 0.6248, 0.1329, 0.1622], ["O", 0.359, 0.4846, 0.1085], ["Sm", 0.067, 0.3781, 0.3113], ["O", 0.4222, 0.7434, 0.0889], ["Sm", 0.4282, 0.7436, 0.455], ["O", 0.1998, 0.3336, 0.4546], ["Sm", 0.4017, 0.0076, 0.6286], ["Ti", 0.0163, 0.6231, 0.1882], ["O", 0.2614, 0.5785, 0.8642], ["Sm", 0.1327, 0.0969, 0.1265], ["N", 0.9865, 0.2463, 0.173], ["O", 0.2531, 0.0238, 0.2587], ["O", 0.0325, 0.0781, 0.4066], ["O", 0.95, 0.4875, 0.1835], ["O", 0.2066, 0.8165, 0.8347], ["O", 0.7459, 0.0126, 0.252], ["Sm", 0.6854, 0.053, 0.6937], ["O", 0.9554, 0.629, 0.8181], ["O", 0.5553, 0.0942, 0.5468], ["O", 0.8419, 0.3814, 0.694], ["Sm", 0.4014, 0.9482, 0.15], ["Sm", 0.5989, 0.8585, 0.8995], ["Sm", 0.5449, 0.4905, 0.4191], ["O", 0.2884, 0.0981, 0.4987], ["Ti", 0.9201, 0.2423, 0.7244], ["O", 0.9868, 0.8837, 0.8565], ["O", 0.4619, 0.6116, 0.3021], ["Sm", 0.0864, 0.7158, 0.9271]]}, "run_times": ["r²SCAN and HSE06 on the channel's crystal in our DFT code (8 atoms): 8 s on 16 vCPUs (Intel Xeon).", "melt, quench and vibrations of the glass with PET-MAD, 6 runs (99 atoms): 1,243 to 2,421 s each on 4 vCPUs (AMD EPYC, Intel Xeon).", "r²SCAN relaxation of the glass in our DFT code, 6 runs (99 atoms): 247 to 1,039 s each on 16 vCPUs (AMD EPYC, Intel Xeon).", "levels of the glass in our DFT code, once with HSE06 and twice with dielectric-dependent PBE0, 6 runs (99 atoms): 395 to 1,073 s each on 16 vCPUs (Intel Xeon).", "melt and quench of the insulator on the channel with PET-MAD, 10 runs (271 atoms): 730 to 1,606 s each on 16 vCPUs (AMD EPYC, Intel Xeon).", "r²SCAN relaxation of the stack in our DFT code, 10 runs (367 atoms): 254 to 468 s each on 16 vCPUs (AMD EPYC, Intel Xeon)."]}